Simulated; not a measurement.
{"material": "MoSe₂ on Mo₀.₇₅W₀.₂₅Te₂", "family": "stacked monolayers of transition-metal dichalcogenides", "design": {"first": "Mo0.75W0.25Te2", "second": "MoSe2"}, "what": "The band offsets of one monolayer on another. The barrier for an electron is the second sheet's conduction edge less the first's, and for a hole the first's valence edge less the second's. Where a sheet's two faces are of different elements, the one named last faces the other sheet. A polar sheet's free structure may be given either way up. No sheet's stability was tested. Structures are Cartesian, in Å.", "method": "Each free sheet is relaxed in r²SCAN+rVV10 within its structure type, after a rough relaxation in PBEsol. Its band edges against the vacuum are HSE06's, with r²SCAN's shift by spin–orbit coupling. A slightly strained common cell, relaxed in r²SCAN+rVV10, adds the dipole that joining makes. It stands for a twisted or incommensurate stack, on which the spacing and binding depend. The sheets' mixing of states and screening of each other are left out, as are excitons, and an alloy is one ordered cell. All is in VASP, without spin polarisation.", "check_against_measurements": {"summary": "Five measured barriers for electrons, all between dichalcogenides of Mo, W or Pt, were missed by 0.07 eV on average, and the difference between two that share a sheet by 0.13 eV, against 0.29 for predicting no change. Three are differences of excitons' energies that neglect their binding, so are probably too small (Baranowski 2017, Catanzaro 2023, Zhao 2024), one is converted from a valence offset (Li 2021, with Goryca 2019's gaps), and the only one from tunnelling spectra was missed by 0.26 eV (Zhang 2025). No polar sheet, no sheet of Zr, Hf or Pd, and no gap or binding energy was checked.", "properties": {"barrier for electrons": {"bar": "missed, with only five measured junctions and four independent changes, where it asks for six of each (their error in a change was 0.13 eV, against 0.29 for predicting none)", "least_change_taken_as_resolved": "0.3 eV"}}, "failed": {"barrier for holes": "an error in a change of 1.12 eV, against a bar of 0.35 and 1.07 for predicting no change, mostly through three doubtful measurements among nine"}}, "warnings": ["The telluride alloy is in its prismatic form. Grown crystals with over about 8% of W are distorted semimetals instead (Rhodes et al., arXiv:1610.02480)."], "caution": "Some of these results are doubtful; see the notes after them.", "first": {"name": "Mo0.75W0.25Te2", "formula": "Mo3WTe8", "structure_type": "trigonal prisms, with the metals ordered in a 2×2 cell", "edges_against_the_facing_vacuum_eV": {"r2SCAN": {"valence": -4.986, "conduction": -3.826}, "HSE06": {"valence": -5.167, "conduction": -3.675}, "HSE06_with_spin_orbit_shift": {"valence": -5.002, "conduction": -3.675}}, "edges_in_this_cell's_zone": ["K", "K"], "gap_eV": 1.328, "least_direct_gap_eV": 1.328, "vacuum_rise_from_far_to_facing_side_eV": 0.0, "before_relaxing": {"symbols": ["Te", "Mo", "Te", "Te", "Mo", "Te", "Te", "Mo", "Te", "Te", "W", "Te"], "cell": [[7.1788, 0.0, 0.0], [-3.5894, 6.217023, 0.0], [0.0, 0.0, 17.58497]], "positions": [[0.0, 2.072341, 7.0], [0.0, 0.0, 8.792485], [0.0, 2.072341, 10.58497], [-1.7947, 5.180853, 7.0], [-1.7947, 3.108512, 8.792485], [-1.7947, 5.180853, 10.58497], [3.5894, 2.072341, 7.0], [3.5894, 0.0, 8.792485], [3.5894, 2.072341, 10.58497], [1.7947, 5.180853, 7.0], [1.7947, 3.108512, 8.792485], [1.7947, 5.180853, 10.58497]]}, "relaxed": {"symbols": ["Te", "Mo", "Te", "Te", "Mo", "Te", "Te", "Mo", "Te", "Te", "W", "Te"], "cell": [[7.085791, 0.0, 0.0], [-3.542896, 6.136475, 0.0], [0.0, 0.0, 17.594649]], "positions": [[-0.000804, 2.045028, 7.001864], [-3.540286, 6.134969, 8.797324], [-0.000804, 2.045028, 10.592785], [-1.771448, 5.113729, 7.0], [-1.771448, 3.071251, 8.797324], [-1.771448, 5.113729, 10.594649], [3.543699, 2.045028, 7.001864], [-0.00261, 6.134969, 8.797324], [3.543699, 2.045028, 10.592785], [1.771448, 5.114657, 7.001864], [1.771448, 3.068238, 8.797324], [1.771448, 5.114657, 10.592785]]}}, "second": {"name": "MoSe2", "formula": "MoSe2", "structure_type": "trigonal prisms, like MoS₂", "edges_against_the_facing_vacuum_eV": {"r2SCAN": {"valence": -5.551, "conduction": -3.987}, "HSE06": {"valence": -5.744, "conduction": -3.84}, "HSE06_with_spin_orbit_shift": {"valence": -5.643, "conduction": -3.849}}, "edges_in_this_cell's_zone": ["K", "K"], "gap_eV": 1.795, "least_direct_gap_eV": 1.795, "vacuum_rise_from_far_to_facing_side_eV": 0.0, "before_relaxing": {"symbols": ["Se", "Mo", "Se"], "cell": [[3.3536, 0.0, 0.0], [-1.6768, 2.904303, 0.0], [0.0, 0.0, 17.349461]], "positions": [[-0.0, 1.936202, 7.0], [0.0, 0.0, 8.674731], [-0.0, 1.936202, 10.349461]]}, "relaxed": {"symbols": ["Se", "Mo", "Se"], "cell": [[3.307754, 0.0, 0.0], [-1.653877, 2.864599, 0.0], [0.0, 0.0, 17.318361]], "positions": [[-0.0, 1.909733, 7.0], [-0.0, 0.0, 8.65918], [-0.0, 1.909733, 10.318361]]}}, "alignment": "type II, with electrons in MoSe₂ and holes in Mo₀.₇₅W₀.₂₅Te₂, 1.24 eV apart", "barriers_from_first_into_second_eV": {"electron": -0.087, "hole": 0.554}, "stack": {"principal_strains": [[-0.014, -0.014], [0.0146, 0.0146]], "spacing_A": 3.695, "rigid_binding_meV_per_A2": 17.35, "rise_of_second_sheet_by_the_dipole_eV": 0.087, "before_relaxing": {"symbols": ["Te", "Mo", "Te", "Te", "Mo", "Te", "Te", "Mo", "Te", "Te", "W", "Te", "Te", "Mo", "Te", "Te", "Mo", "Te", "Te", "Mo", "Te", "Te", "W", "Te", "Te", "Mo", "Te", "Te", "Mo", "Te", "Te", "Mo", "Te", "Te", "W", "Te", "Se", "Mo", "Se", "Se", "Mo", "Se", "Se", "Mo", "Se", "Se", "Mo", "Se", "Se", "Mo", "Se", "Se", "Mo", "Se", "Se", "Mo", "Se", "Se", "Mo", "Se", "Se", "Mo", "Se", "Se", "Mo", "Se", "Se", "Mo", "Se", "Se", "Mo", "Se", "Se", "Mo", "Se"], "cell": [[12.100855, 0.0, 0.0], [-6.050427, 10.479648, 0.0], [0.0, 0.0, 24.34201]], "positions": [[2.016352, 6.987224, 7.001864], [6.048943, 10.477074, 8.797324], [2.016352, 6.987224, 10.592785], [5.042023, 8.73304, 7.0], [3.028185, 8.73304, 8.797324], [5.042023, 8.73304, 10.594649], [2.016352, 3.492424, 7.001864], [6.048943, 6.989005, 8.797324], [2.016352, 3.492424, 10.592785], [5.042938, 5.239823, 7.001864], [3.025214, 5.239823, 8.797324], [5.042938, 5.239823, 10.592785], [2.016352, 0.000793, 7.001864], [6.048943, 3.490643, 8.797324], [2.016352, 0.000793, 10.592785], [5.042023, 1.746608, 7.0], [3.028185, 1.746608, 8.797324], [5.042023, 1.746608, 10.594649], [8.06678, 6.985639, 7.001864], [6.048943, 0.002573, 8.797324], [8.06678, 6.985639, 10.592785], [-1.007489, 8.733039, 7.001864], [-3.025213, 8.733039, 8.797324], [-1.007489, 8.733039, 10.592785], [8.06678, 3.494008, 7.001864], [-0.001485, 6.983858, 8.797324], [8.06678, 3.494008, 10.592785], [-1.008405, 5.239824, 7.0], [-3.022242, 5.239824, 8.797324], [-1.008405, 5.239824, 10.594649], [2.016352, 10.478855, 7.001864], [-0.001485, 3.495789, 8.797324], [2.016352, 10.478855, 10.592785], [-1.00749, 1.746607, 7.001864], [9.075642, 1.746607, 8.797324], [-1.00749, 1.746607, 10.592785], [8.687515, 1.244835, 17.34201], [10.083767, 2.58838, 15.68283], [8.687515, 1.244835, 14.023649], [6.360427, 3.663216, 17.34201], [7.75668, 5.00676, 15.68283], [6.360427, 3.663216, 14.023649], [5.429592, 0.438709, 17.34201], [6.825845, 1.782253, 15.68283], [5.429592, 0.438709, 14.023649], [4.03334, 6.081596, 17.34201], [5.429593, 7.425141, 15.68283], [4.03334, 6.081596, 14.023649], [3.102505, 2.857089, 17.34201], [4.498758, 4.200634, 15.68283], [3.102505, 2.857089, 14.023649], [-3.878757, 10.11223, 17.34201], [3.567922, 0.976127, 15.68283], [-3.878757, 10.11223, 14.023649], [1.706253, 8.499976, 17.34201], [3.102505, 9.843521, 15.68283], [1.706253, 8.499976, 14.023649], [0.775417, 5.275469, 17.34201], [2.17167, 6.619014, 15.68283], [0.775417, 5.275469, 14.023649], [-0.155418, 2.050962, 17.34201], [1.240835, 3.394507, 15.68283], [-0.155418, 2.050962, 14.023649], [4.964175, 9.306103, 17.34201], [0.31, 0.17, 15.68283], [4.964175, 9.306103, 14.023649], [-1.55167, 7.693849, 17.34201], [-0.155417, 9.037394, 15.68283], [-1.55167, 7.693849, 14.023649], [9.61835, 4.469342, 17.34201], [-1.086252, 5.812887, 15.68283], [9.61835, 4.469342, 14.023649], [7.291262, 6.887723, 17.34201], [-3.41334, 8.231267, 15.68283], [7.291262, 6.887723, 14.023649]]}, "relaxed": {"symbols": ["Te", "Mo", "Te", "Te", "Mo", "Te", "Te", "Mo", "Te", "Te", "W", "Te", "Te", "Mo", "Te", "Te", "Mo", "Te", "Te", "Mo", "Te", "Te", "W", "Te", "Te", "Mo", "Te", "Te", "Mo", "Te", "Te", "Mo", "Te", "Te", "W", "Te", "Se", "Mo", "Se", "Se", "Mo", "Se", "Se", "Mo", "Se", "Se", "Mo", "Se", "Se", "Mo", "Se", "Se", "Mo", "Se", "Se", "Mo", "Se", "Se", "Mo", "Se", "Se", "Mo", "Se", "Se", "Mo", "Se", "Se", "Mo", "Se", "Se", "Mo", "Se", "Se", "Mo", "Se"], "cell": [[12.100855, 0.0, 0.0], [-6.050427, 10.479648, 0.0], [0.0, 0.0, 24.61287]], "positions": [[2.015341, 6.988851, 7.00226], [6.047825, 10.476814, 8.813707], [2.016493, 6.986297, 10.633112], [5.041902, 8.732718, 7.0], [3.027421, 8.732048, 8.815462], [5.042653, 8.728656, 10.626236], [2.015239, 3.490815, 7.002133], [6.049818, 6.987741, 8.814444], [2.012793, 3.492628, 10.631177], [5.044853, 5.239921, 7.002113], [3.02542, 5.239715, 8.816205], [5.04703, 5.237184, 10.631317], [2.015826, 0.002114, 7.001791], [6.04946, 3.490462, 8.815164], [2.014382, 0.005664, 10.623194], [5.041761, 1.74684, 7.000375], [3.028406, 1.74845, 8.814753], [5.042016, 1.749669, 10.633723], [8.066004, 6.984715, 7.001982], [6.048789, 0.00363, 8.815304], [8.070581, 6.984361, 10.626896], [-1.006153, 8.732703, 7.002234], [-3.024014, 8.733648, 8.815964], [-1.003617, 8.73704, 10.630774], [8.065974, 3.495078, 7.002336], [-0.001263, 6.983808, 8.816759], [8.066105, 3.49458, 10.633385], [-1.008027, 5.239884, 7.000481], [-3.021111, 5.239005, 8.815315], [-1.008882, 5.24065, 10.635009], [2.015913, 10.477365, 7.002301], [-0.002479, 3.496373, 8.815913], [2.013979, 10.476053, 10.632112], [-1.006124, 1.746814, 7.002091], [9.074214, 1.746113, 8.81651], [-1.010991, 1.74508, 10.628168], [8.687378, 1.245158, 17.611413], [10.084471, 2.589088, 15.968568], [8.689231, 1.248286, 14.322983], [6.360413, 3.663191, 17.611751], [7.755831, 5.005983, 15.968302], [6.358627, 3.662921, 14.321607], [5.429559, 0.438922, 17.611598], [6.825781, 1.782447, 15.967284], [5.430873, 0.435213, 14.32347], [4.034649, 6.080859, 17.611501], [5.428165, 7.425829, 15.970428], [4.03027, 6.083252, 14.324149], [3.10272, 2.856712, 17.611744], [4.49898, 4.200584, 15.968103], [3.105204, 2.855457, 14.32449], [-3.878744, 10.112549, 17.61287], [3.569381, 0.975566, 15.969582], [-3.877399, 10.109345, 14.333413], [1.706007, 8.500879, 17.611497], [3.10192, 9.844976, 15.969311], [1.705216, 8.501483, 14.323376], [0.774744, 5.274173, 17.611341], [2.171052, 6.619485, 15.969009], [0.776274, 5.275264, 14.321797], [-0.155081, 2.050938, 17.612401], [1.242466, 3.39502, 15.969354], [-0.150444, 2.053607, 14.328473], [4.964519, 9.306443, 17.612792], [0.310533, 0.170772, 15.971491], [4.963955, 9.310556, 14.331723], [-1.552177, 7.693872, 17.612048], [-0.156003, 9.036707, 15.968677], [-1.553384, 7.689621, 14.325119], [-2.482663, 4.469166, 17.611545], [-1.086268, 5.811872, 15.968671], [-2.482301, 4.469734, 14.322293], [7.29099, 6.887622, 17.61234], [-3.413878, 8.229563, 15.970922], [7.286142, 6.887132, 14.32989]]}}, "notes_on_the_results": {"warnings": ["One barrier is too near zero for this method to settle the type of alignment."]}, "run_times": ["r²SCAN+rVV10 relaxation of a free sheet in VASP, on 5×5 k-points (12 atoms): 1,678 s on 16 vCPUs (AMD EPYC).", "r²SCAN and HSE06 bands of a free sheet in VASP, on 6×6 k-points (12 atoms): 240 s on 60 vCPUs (AMD EPYC).", "r²SCAN bands of a free sheet with spin–orbit coupling in VASP, on 6×6 k-points (12 atoms): 184 s on 60 vCPUs (Intel Xeon).", "r²SCAN+rVV10 relaxation of a free sheet in VASP, on 10×10 k-points (3 atoms): 293 s on 16 vCPUs (Intel Xeon).", "r²SCAN and HSE06 bands of a free sheet in VASP, on 18×18 k-points (3 atoms): 258 s on 16 vCPUs (Intel Xeon).", "r²SCAN bands of a free sheet with spin–orbit coupling in VASP, on 36×36 k-points (3 atoms): 449 s on 16 vCPUs (Intel Xeon).", "r²SCAN+rVV10 search for the stack's spacing in VASP, on 2×2 k-points (75 atoms): 1,293 s on 60 vCPUs (Intel Xeon).", "r²SCAN+rVV10 relaxation of the stack in VASP, on 2×2 k-points (75 atoms): 949 s on 60 vCPUs (Intel Xeon).", "r²SCAN+rVV10 energy and dipole of the stack in VASP, on 2×2 k-points (75 atoms): 544 s on 60 vCPUs (Intel Xeon).", "r²SCAN+rVV10 energy and dipole of the stack's lower sheet in VASP, on 2×2 k-points (36 atoms): 597 s on 60 vCPUs (AMD EPYC).", "r²SCAN+rVV10 energy and dipole of the stack's upper sheet in VASP, on 2×2 k-points (39 atoms): 1,085 s on 60 vCPUs (AMD EPYC)."]}